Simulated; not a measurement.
{"material": "P6/mmm HfB₂(0001) on P4/mmm FePd(101)", "family": "joints between two conductors", "design": {"substrate": "FePd", "film": "HfB2", "fit": 1}, "method": "One abrupt interface between two stoichiometric slabs in vacuum, at 0 K, with the film strained to the substrate. Indices are on the axes of each space group's standard setting. Each crystal was relaxed beforehand in r²SCAN+rVV10 in VASP. The learned potential PET-MAD ranked its faces and endings, and with D3 chose the arrangement, and but for magnetic metals and some other magnets set the film's thinning and inner displacements and each slab's far face, which DFT holds as they are. r²SCAN+rVV10 in our DFT code (PAW, 480 eV, dipole correction) relaxed up to 6 Å on each side of the interface, and the same atoms of each slab alone, for up to three pairs of endings. The values are those of the pair with the highest work of separation less the cost of its two cuts, which is the potential's less what the bare slabs gain in DFT.", "check_against_measurements": {"summary": "The works were compared with published values for 30 pairs. The 6 pairs of solid elements, whose values rest on estimated surface energies, were 0.27 J/m² off (root mean square), but the 24 of a metal on a carbide, nitride or boride, mostly measured as liquid drops and then raised by 28% (the median by which the solid metals' calculated surface energies exceed their liquids' measured surface tensions), were 1.3 J/m² too high on average, and their differences hardly beat predicting none (1.15 against 1.26 J/m²). The work functions of 41 faces, nearly all of elements, were 0.31 eV off, and 0.11 eV too low on average. Works between other compounds, and the distance, are unchecked. About a fifth of the library was added after this comparison: most of its magnets, ordered alloys and semimetals, every crystal of over 24 atoms, and those with Pr, Nd or a noble gas.", "properties": {"work of separation": {"bar": "missed, with an error in a change of 1.18 J/m², against a bar of 0.45 and 1.44 for predicting no change", "least_change_taken_as_resolved": "1.45 J/m²"}, "contact potential": {"bar": "missed, with an error in a change of 0.41 eV, against a bar of 0.30 and 0.82 for predicting no change", "least_change_taken_as_resolved": "0.45 eV"}}}, "warnings": ["r²SCAN often makes a magnetic metal's moments too large, as it may FePd's.", "Nothing tests how far the two crystals would react in time, or whether this interface could be grown. Other faces, endings or oxygen contents can give very different values."], "substrate": {"formula": "FePd", "space_group": "P4/mmm", "lattice_lengths_A": [2.7, 2.7, 3.721], "face": "(101)", "cells_in_the_ending": 1, "outer_planes_before_relaxing": "FePd, FePd at 2.2 Å", "on_the_relaxed_bare_face": "each element's outermost atom lies at a depth of 0.0 Å for Pd and 0.1 Å for Fe", "bare_work_function_eV": 4.72}, "film": {"formula": "HfB2", "space_group": "P6/mmm", "lattice_lengths_A": [3.133, 3.133, 3.475], "face": "(0001)", "cells_in_the_ending": 1, "outer_planes_before_relaxing": "Hf, B₂ at 1.7 Å", "on_the_relaxed_bare_face": "each element's outermost atom lies at a depth of 0.0 Å for Hf and 1.7 Å for B", "note": "The lattice lengths are the unstrained crystal's, and the bare levels the strained film's.", "bare_work_function_eV": 4.87}, "fit": "3 cells of HfB₂(0001) on 2 of FePd(101), with [01-10] along [1-1-1], in 24.8 Å² and 60 atoms; the film is strained by −0.5% and −2.2% in the plane and +0.9% along its normal", "values": {"work_of_separation_J_per_m2": 4.64, "shortest_distance_across_A": 2.57, "contact_potential_eV": 0.15}, "standard_errors": {}, "definitions": {"work_of_separation_J_per_m2": "The energy to part the interface into two relaxed slabs, with the film still strained.", "shortest_distance_across_A": "The shortest distance between an atom of the substrate and one of the film.", "contact_potential_eV": "The film's work function less the substrate's, on the bare faces that join."}, "search": ["the learned potential PET-MAD, with D3's dispersion, relaxed 32 placings of 2 pairs of endings, and has a work of separation of 5.47 J/m² for this one", "FePd ends, before relaxing and in one cell of its face, in FePd, FePd at 2.2 Å", "HfB₂ ends, before relaxing and in one cell of its face, in Hf, B₂ at 1.7 Å", "FePd's (101) is (111) on the fcc-like axes that are often used for it", "the potential has no spin, and was given Cr in place of Fe", "in the search, magnetic FePd kept its bulk's structure throughout"], "other_endings": ["in the same DFT with HfB₂ ending in B₂, Hf at 1.7 Å, which ranks 0.14 J/m² behind: contact potential +1.54 eV and work of separation 4.55 J/m², with a bare work function of 6.26 eV for HfB₂ and B–Pd nearest across (its joined cell's furthest atom, of B, moved 0.16 Å)"], "bonding": "shortest distance across 2.57 Å (Hf–Pd, the film's atom first); contacts within 1.17 times their covalent radii and 0.7 Å of both atoms' shortest: Hf–Pd 16.1 per nm² at 2.57–3.20 Å, Hf–Fe 24.2 per nm² at 2.81–3.08 Å", "magnetism": ["bulk FePd is ferromagnetic, with 3.2 µB on Fe and 3.5 µB for each formula unit, which came lowest from 6 collinear starts in VASP's r²SCAN before it was relaxed, by 87 meV for each magnetic atom; longer and non-collinear orders weren't tried, and the real crystal's may differ", "in our DFT code's spheres, which differ from VASP's, its magnetic atoms nearest the interface have 3.1 µB on Fe, against 3.3 µB on Fe at the bare face; inside the slab they have 3.2 µB on Fe", "with spins started as in the bulk, the joined cell has 41.5 µB, and its parts 42.3"], "moments_of_the_structures_atoms_bohr_magnetons": [3.35, 0.32, 3.25, 0.38, 3.25, 0.37, 3.22, 0.38, 3.21, 0.33, 3.07, 0.21, 3.35, 0.32, 3.25, 0.38, 3.25, 0.35, 3.22, 0.36, 3.21, 0.38, 3.06, 0.26, 0.03, 0.03, 0.02, 0.0, 0.0, 0.0, 0.0, 0.0, 0.0, -0.0, -0.0, -0.05, 0.03, 0.03, 0.02, 0.0, 0.0, 0.01, 0.0, 0.0, 0.01, -0.0, -0.0, -0.12, 0.03, 0.03, 0.02, 0.0, 0.0, 0.0, -0.0, -0.0, 0.0, 0.0, 0.0, -0.04], "structure": {"cell_A": [[2.7, 4.598, 0.0], [-2.7, 4.598, 0.0], [0.0, 0.0, 40.32]], "symbols": "Fe Pd Fe Pd Fe Pd Fe Pd Fe Pd Fe Pd Fe Pd Fe Pd Fe Pd Fe Pd Fe Pd Fe Pd B B Hf B B Hf B B Hf B B Hf B B Hf B B Hf B B Hf B B Hf B B Hf B B Hf B B Hf B B Hf", "substrate_atoms": 24, "positions_from_the_learned_potential_A": [[-0.0, 1.27, 7.46], [1.35, 3.57, 7.46], [0.0, 2.85, 9.64], [-1.35, 5.15, 9.64], [0.0, 4.44, 11.83], [-1.35, 6.74, 11.83], [0.0, 1.43, 14.01], [1.35, 3.73, 14.01], [-0.0, 3.01, 16.2], [-1.35, 5.31, 16.2], [0.0, 0.0, 18.38], [1.35, 2.3, 18.38], [0.0, 5.87, 7.46], [-1.35, 3.57, 7.46], [0.0, 7.45, 9.64], [1.35, 5.15, 9.64], [0.0, 9.04, 11.83], [1.35, 6.74, 11.83], [-0.0, 6.02, 14.01], [-1.35, 3.73, 14.01], [0.0, 7.61, 16.2], [1.35, 5.31, 16.2], [0.0, 4.6, 18.38], [1.35, 6.9, 18.38], [-0.43, 6.12, 32.86], [0.47, 1.53, 32.86], [1.37, 3.06, 31.23], [-0.43, 6.12, 29.48], [0.47, 1.53, 29.48], [1.37, 3.06, 27.75], [-0.43, 6.13, 25.99], [0.47, 1.53, 25.99], [1.37, 3.06, 24.26], [-0.43, 6.13, 22.52], [0.47, 1.53, 22.52], [1.37, 3.11, 20.8], [-0.43, 3.06, 32.86], [0.47, 7.66, 32.86], [-1.33, 4.59, 31.23], [-0.43, 3.06, 29.48], [0.47, 7.66, 29.48], [-1.33, 4.59, 27.75], [-0.43, 3.06, 25.99], [0.47, 7.66, 25.99], [-1.33, 4.59, 24.26], [-0.43, 3.05, 22.52], [0.47, 7.65, 22.52], [-1.33, 4.59, 20.81], [2.27, 4.59, 32.86], [0.47, 4.59, 32.86], [1.37, 6.12, 31.23], [2.27, 4.59, 29.48], [0.47, 4.59, 29.48], [1.37, 6.13, 27.75], [2.27, 4.59, 25.99], [0.47, 4.59, 25.99], [1.37, 6.13, 24.26], [2.27, 4.59, 22.54], [0.46, 4.59, 22.54], [1.37, 6.07, 20.81]], "relaxed_positions_A": [[0.0, 1.27, 7.46], [1.35, 3.57, 7.46], [0.0, 2.85, 9.64], [-1.35, 5.15, 9.64], [0.0, 4.44, 11.83], [-1.35, 6.74, 11.83], [0.03, 1.43, 14.04], [1.35, 3.76, 13.99], [0.07, 2.94, 16.15], [-1.35, 5.18, 16.22], [-0.14, 0.06, 18.4], [1.35, 2.19, 18.41], [0.0, 5.87, 7.46], [-1.35, 3.57, 7.46], [0.0, 7.45, 9.64], [1.35, 5.15, 9.64], [0.0, 9.04, 11.83], [1.35, 6.74, 11.83], [-0.03, 6.03, 14.04], [-1.35, 3.7, 14.0], [-0.07, 7.54, 16.15], [1.35, 5.33, 16.22], [0.14, 4.66, 18.39], [1.35, 7.18, 18.36], [-0.43, 6.2, 32.87], [0.47, 1.6, 32.87], [1.37, 3.13, 31.24], [-0.43, 6.2, 29.48], [0.47, 1.6, 29.48], [1.37, 3.13, 27.75], [-0.43, 6.2, 26.0], [0.47, 1.6, 26.0], [1.37, 3.13, 24.25], [-0.43, 6.2, 22.5], [0.47, 1.6, 22.5], [1.37, 3.16, 20.79], [-0.43, 3.13, 32.87], [0.47, 7.73, 32.87], [-1.33, 4.67, 31.24], [-0.43, 3.13, 29.48], [0.47, 7.73, 29.48], [-1.33, 4.67, 27.75], [-0.43, 3.14, 26.0], [0.47, 7.73, 26.0], [-1.33, 4.67, 24.25], [-0.43, 3.13, 22.5], [0.47, 7.73, 22.5], [-1.33, 4.67, 20.79], [2.27, 4.66, 32.87], [0.47, 4.67, 32.87], [1.37, 6.2, 31.24], [2.27, 4.66, 29.48], [0.47, 4.66, 29.48], [1.37, 6.2, 27.75], [2.27, 4.67, 26.0], [0.47, 4.67, 26.0], [1.37, 6.2, 24.25], [2.27, 4.67, 22.51], [0.47, 4.67, 22.51], [1.37, 6.18, 20.77]], "largest_force_eV_per_A": 0.062}, "run_times": ["structure search with the learned potential PET-MAD and D3 (60 atoms): 124 s on 16 vCPUs (AMD EPYC).", "r²SCAN+rVV10 relaxation of a slab in our DFT code, 5 runs (24 to 60 atoms): 40 to 1,509 s each on 16 vCPUs (AMD EPYC).", "r²SCAN+rVV10 single point of a slab in our DFT code, 5 runs (24 to 60 atoms): 37 to 1,499 s each on 16 vCPUs (AMD EPYC, Intel Xeon)."]}